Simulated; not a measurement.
{"material": "amorphous Si₆₉N₃₁ at 2.514 g/cm³", "family": "covalent amorphous films", "design": {"base": "Si", "second": "N", "second_percent": 31, "third": null, "third_percent": 0, "fourth": null, "fourth_percent": 0, "packing": 96}, "nominal_atomic_percent": {"N": 31.0, "Si": 69.0}, "method": "One cell of this glass, which learned potentials quenched from the melt and DFT then relaxed. One cell's values scatter about the glass's. Springs hindered gas molecules from forming while it was hot, and where there is Si they also hinder any O from bonding to C or H. The density is an input. So fast a quench leaves far more dangling bonds than a real film has, and the composition may really crystallise or unmix. VASP then calculated the cells in r²SCAN+rVV10 at one k-point, without spin. A cell counts as relaxed if no force is over 0.15 eV/Å. A learned potential proposes how the ions follow a strain or a field, and directions in which it slides are pinned. That can leave one cell's modulus a fifth too high. The moduli are Voigt's averages, an upper bound. Neighbours are counted within 0.4 Å of the sum of their covalent radii but not across four-membered rings, and their means are over the atoms other than hydrogen. The mean bond length averages each kind of bond's median, and leaves out bonds to hydrogen. The formation energy is from the elements' crystals and molecules, whose runs had their own cutoff and k-meshes, with no correction. The electrons' responses are plain r²SCAN's. The spectrum is of independent electrons on a finer mesh, with the empty bands raised by HSE06's shift. The index is at 633 nm, from ε∞ in a finite field, with that spectrum's dispersion. A defect's absorption can pull a cell's index below √ε∞.", "check_against_measurements": {"summary": "Against measurements on deposited films, at their measured densities, this method's mean error, and its root-mean-square error in a change, were: Young's modulus 15% high and 31% (9 cases, and 4 with no value); index 31% high and 76% (10 cases, and 7 with no value); dielectric constant κ 4% low and 23% (13 cases, and 1 with no value). Over amorphous materials of all sorts, they were 1% high and 2% for 50 bond lengths, and 1% high and 13% for 53 coordination numbers. The index did no better than predicting no change. No formation energy or thermal conductivity was compared.", "properties": {"Young's modulus": {"bar": "missed, with an error in a change of 31%, against a bar of 22% and 143% for predicting no change", "least_change_taken_as_resolved": "37%"}, "dielectric constant κ": {"bar": "missed, with an error in a change of 23%, against a bar of 15% and 40% for predicting no change", "least_change_taken_as_resolved": "27%"}, "mean bond length": {"bar": "missed, with an error in a change of 2.7% among films, against a bar of 2% and 22% for predicting no change", "least_change_taken_as_resolved": "4%"}, "mean coordination number": {"bar": "missed, with an error in a change of 13% (15% among films), against a bar of 10% and 69% for predicting no change", "least_change_taken_as_resolved": "17%"}}, "failed": {"refractive index": "an error in a change of 76%, against a bar of 3.5% and 18% for predicting no change"}}, "atoms_in_the_cell": {"N": 32, "Si": 71}, "density_g_per_cm3": 2.514, "youngs_modulus_gpa": 151.809, "mean_coordination": 3.65, "mean_bond_length_angstrom": 2.065, "formation_energy_ev_per_atom": -0.385, "pressure_gpa": -3.921, "bulk_modulus_gpa": 89.251, "shear_modulus_gpa": 62.395, "failures": [], "structure_from_the_learned_potential": {"cubic_cell_side_angstrom": 11.728, "positions_angstrom": {"N": [[11.063, 0.341, 0.568], [1.372, 9.612, 9.845], [4.389, 10.248, 1.835], [7.946, 9.799, 8.216], [0.924, 8.834, 7.139], [9.014, 10.15, 11.203], [6.815, 2.899, 0.511], [6.602, 5.968, 0.387], [0.924, 11.533, 7.839], [5.385, 8.387, 9.017], [1.633, 0.532, 10.354], [4.297, 7.293, 1.469], [3.799, 9.156, 11.154], [10.275, 0.364, 9.38], [10.441, 8.939, 8.822], [10.455, 10.477, 6.27], [7.503, 7.14, 7.7], [8.652, 1.128, 11.078], [6.831, 11.665, 0.938], [3.718, 10.833, 8.83], [8.02, 7.839, 10.294], [6.468, 8.877, 0.536], [4.526, 1.431, 1.567], [10.988, 0.26, 3.538], [8.773, 1.646, 2.128], [4.606, 4.368, 1.29], [6.31, 2.825, 3.113], [1.798, 10.539, 0.84], [6.256, 10.625, 10.144], [2.367, 0.239, 3.087], [1.724, 1.704, 1.013], [1.27, 10.724, 5.13]], "Si": [[9.914, 11.674, 11.055], [2.033, 4.01, 6.689], [5.414, 11.658, 1.942], [7.759, 0.046, 5.378], [9.575, 8.653, 10.346], [0.908, 2.649, 5.004], [10.885, 6.703, 11.175], [5.503, 5.298, 5.688], [0.333, 4.491, 3.516], [11.111, 3.56, 1.46], [9.483, 9.435, 7.387], [8.063, 2.817, 3.291], [8.736, 1.281, 9.325], [10.135, 4.471, 7.158], [8.488, 5.251, 3.333], [1.45, 7.641, 5.926], [6.76, 8.522, 4.658], [7.267, 4.445, 11.473], [11.499, 1.058, 8.356], [7.213, 10.342, 11.574], [10.639, 2.334, 6.456], [11.493, 6.603, 4.489], [6.415, 6.261, 3.776], [3.111, 3.374, 8.645], [1.309, 3.185, 0.196], [3.098, 3.184, 3.932], [0.438, 5.507, 7.41], [1.994, 11.071, 9.147], [1.342, 2.197, 9.749], [4.864, 11.521, 7.612], [0.956, 0.365, 4.12], [2.055, 9.266, 11.39], [2.519, 5.422, 3.729], [4.764, 8.849, 0.862], [7.456, 7.476, 0.177], [7.148, 8.349, 8.853], [6.226, 3.124, 6.247], [6.413, 5.809, 7.743], [0.453, 8.539, 8.801], [3.093, 5.503, 9.846], [8.351, 7.711, 6.267], [3.203, 5.932, 5.978], [0.85, 6.352, 9.503], [9.118, 3.651, 9.126], [8.893, 9.015, 3.552], [2.718, 10.444, 2.34], [5.201, 2.313, 8.178], [5.241, 2.251, 4.413], [9.071, 7.168, 1.963], [3.097, 4.723, 0.4], [9.821, 10.972, 4.605], [0.45, 10.417, 6.594], [10.498, 1.231, 2.065], [5.482, 2.902, 1.594], [4.738, 10.064, 5.499], [7.03, 11.241, 8.628], [9.669, 4.589, 11.417], [9.454, 5.875, 5.376], [2.683, 6.576, 1.703], [7.741, 1.431, 0.723], [6.774, 3.963, 9.197], [4.583, 6.885, 8.615], [2.451, 9.488, 4.591], [4.718, 9.793, 9.823], [1.101, 0.286, 0.271], [2.912, 1.643, 2.22], [11.068, 8.117, 2.704], [5.394, 5.931, 1.644], [0.799, 7.644, 0.881], [8.396, 2.237, 5.587], [5.743, 11.722, 4.245]]}}, "structure_relaxed_by_dft": {"cubic_cell_side_angstrom": 11.728, "positions_angstrom": {"N": [[11.064, 0.352, 0.559], [1.366, 9.61, 9.842], [4.376, 10.237, 1.835], [7.94, 9.787, 8.23], [0.901, 8.824, 7.136], [9.011, 10.148, 11.192], [6.802, 2.897, 0.503], [6.585, 5.957, 0.387], [0.907, 11.525, 7.845], [5.36, 8.364, 8.973], [1.639, 0.527, 10.363], [4.294, 7.283, 1.481], [3.796, 9.141, 11.155], [10.263, 0.357, 9.373], [10.431, 8.918, 8.819], [10.447, 10.469, 6.246], [7.529, 7.096, 7.739], [8.651, 1.134, 11.066], [6.825, 11.672, 0.914], [3.714, 10.821, 8.823], [8.006, 7.832, 10.304], [6.458, 8.869, 0.537], [4.517, 1.425, 1.555], [11.006, 0.273, 3.539], [8.779, 1.685, 2.106], [4.591, 4.363, 1.325], [6.305, 2.801, 3.114], [1.807, 10.532, 0.846], [6.253, 10.58, 10.142], [2.376, 0.242, 3.104], [1.718, 1.697, 1.035], [1.271, 10.715, 5.132]], "Si": [[9.91, 11.674, 11.052], [2.121, 3.98, 6.661], [5.415, 11.647, 1.932], [7.796, 0.078, 5.343], [9.561, 8.644, 10.347], [0.848, 2.661, 5.045], [10.927, 6.664, 11.146], [5.515, 5.267, 5.664], [0.364, 4.506, 3.532], [11.149, 3.566, 1.476], [9.466, 9.431, 7.378], [8.06, 2.851, 3.273], [8.713, 1.263, 9.312], [10.171, 4.571, 7.157], [8.48, 5.311, 3.313], [1.426, 7.624, 5.922], [6.709, 8.501, 4.729], [7.265, 4.44, 11.471], [11.497, 1.058, 8.373], [7.21, 10.335, 11.573], [10.607, 2.39, 6.531], [11.486, 6.609, 4.479], [6.401, 6.262, 3.788], [3.129, 3.364, 8.653], [1.324, 3.181, 0.2], [3.156, 3.201, 3.936], [0.541, 5.517, 7.379], [1.995, 11.072, 9.144], [1.358, 2.186, 9.75], [4.872, 11.525, 7.625], [0.977, 0.377, 4.148], [2.057, 9.258, 11.384], [2.524, 5.44, 3.801], [4.76, 8.84, 0.864], [7.448, 7.468, 0.182], [7.127, 8.331, 8.859], [6.234, 3.113, 6.244], [6.405, 5.786, 7.727], [0.449, 8.532, 8.803], [3.141, 5.501, 9.87], [8.308, 7.706, 6.29], [3.286, 6.016, 6.145], [0.909, 6.338, 9.5], [9.155, 3.649, 9.117], [8.571, 9.252, 3.338], [2.714, 10.434, 2.36], [5.227, 2.308, 8.193], [5.277, 2.176, 4.444], [9.011, 7.316, 1.981], [3.096, 4.729, 0.402], [9.823, 10.962, 4.564], [0.437, 10.41, 6.594], [10.508, 1.248, 2.059], [5.478, 2.894, 1.596], [4.769, 10.055, 5.464], [7.01, 11.217, 8.636], [9.685, 4.58, 11.451], [9.446, 5.929, 5.353], [2.682, 6.573, 1.745], [7.738, 1.436, 0.71], [6.803, 3.958, 9.198], [4.517, 6.868, 8.487], [2.457, 9.481, 4.607], [4.71, 9.754, 9.811], [1.098, 0.277, 0.276], [2.918, 1.634, 2.229], [11.074, 8.054, 2.694], [5.402, 5.923, 1.676], [0.818, 7.634, 0.875], [8.399, 2.261, 5.567], [5.804, 11.674, 4.191]]}}, "run_times": ["melt and quenches on learned NEPs in LAMMPS, and an anneal on PET-MAD-S 1.6, 6 runs (97 to 103 atoms): 3,628 to 4,454 s each on 4 vCPUs (AMD EPYC).", "r²SCAN+rVV10 relaxation in VASP, 6 runs (97 to 103 atoms): 429 to 1,290 s each on 16 vCPUs (AMD EPYC).", "r²SCAN response to a field in VASP, with no result, 2 runs: 36 to 72 s each on 16 vCPUs (AMD EPYC, Intel Xeon).", "r²SCAN+rVV10 elastic constants in VASP, 6 runs (97 to 103 atoms): 865 to 1,314 s each on 16 vCPUs (AMD EPYC).", "HSE06 levels in VASP, 4 runs (97 to 103 atoms): 86 to 1,050 s each on 16 vCPUs (AMD EPYC, Intel Xeon).", "r²SCAN optical spectrum in VASP, 4 runs (97 to 103 atoms): 401 to 845 s each on 16 vCPUs (AMD EPYC).", "r²SCAN response to a field in VASP, 2 runs (97 to 103 atoms): 1,418 to 1,563 s each on 16 vCPUs (AMD EPYC).", "r²SCAN+rVV10 force constants in VASP, 2 runs (97 to 103 atoms): 609 to 947 s each on 16 vCPUs (AMD EPYC).", "r²SCAN response to a field in VASP (again, by damped steps, as the Born charges had missed their sum rule) (97 atoms): 9,740 s on 16 vCPUs (AMD EPYC)."]}